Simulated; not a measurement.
{"formula": "CaScSn", "space_group": "P4/nmm", "property": "magnetic moments under pressure", "method": {"name": "r²SCAN, from cells of slightly less and more volume with the shape and atoms relaxed, at 0 K", "program": "dft", "known_error": "In our tests of r²SCAN on three strongly magnetic metals, the net moment's fall with pressure was within 12% of the measured one in two of them, but three times too small in YFe₂, and in 29 crystals whose d ln m/d ln V was 1 or more, another meta-GGA found no magnetic order in half, and typically differed by a factor of two in the rest."}, "notes": ["The values leave out spin–orbit coupling.", "The remaining notes are on the crystal's structure and ground state.", "r²SCAN can give a metal moments that are too large, or that the real one lacks, and can choose the wrong order."], "values": {"log_moment_slope_with_log_volume": 0.17, "hydrostatic_bulk_modulus_GPa": 46.5}, "structure": {"origin_choice": 2, "cell": {"a": 4.634, "c": 8.002}, "sites": [["Ca", "2c", 0.25, 0.25, 0.3487], ["Sc", "2a", 0.75, 0.25, 0], ["Sn", "2c", 0.25, 0.25, 0.7594]], "relaxed_in": "r²SCAN", "starting_structure": "a calculated one from the Alexandria database"}, "ground_state": {"method": "r²SCAN", "program": "dft", "energy_above_hull_meV_per_atom": 12, "magnetic_order": "ferromagnetic"}, "notes_on_the_results": {"notes": ["With 2% less and more volume (steps of 0.02 in ln V), and the shape and atoms relaxed, in the same magnetic order, the pressure changes by +0.97 and −0.89 GPa, which is a bulk modulus of 46.5 GPa. Each 1% of volume changes a by 0.36% and c by 0.27%.", "The integral of the spin density's size, which is 0.40 μB per atom, changes by −0.36% when squeezed and by +0.34% when stretched, so d ln m/d ln V is 0.17. The net moment doesn't change."]}, "run_times": {"this_property": ["r²SCAN relaxation in a fixed cell, 5 runs (6 atoms, 486 k-points, spin-polarised): from 9 s (2 steps) to 16 s (3 steps) on 16 vCPUs (AMD EPYC), summing to 62 s."]}}